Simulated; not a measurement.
{"formula": "C4H4N8", "space_group": "P2_1/c", "property": "relaxed structure and formation energy", "method": {"name": "r²SCAN+rVV10", "program": "dft", "known_error": "On molecular and organic crystals with hydrogen in our tests, none with a Hubbard U, it put 14 formation energies 0.1 eV per atom below their measured enthalpies, and made volumes 5% too small, on average. Its competing phases and elements may have used any of our builds. Put on one zero, their energies agreed within 0.13 meV per atom in nine of ten, but about one magnetic run in fifty ended in another state."}, "notes": ["The hull is built from a list of measured and predicted phases of these elements, in the same method. Most of those were relaxed by a learned potential and then loosely by DFT, which in a few left the potential's cell as it was.", "The formation energy leaves out zero-point energy, which matters with so much hydrogen.", "The cohesive energy is relative to free atoms, and not to free molecules.", "An organic compound can lie far above the hull and still keep, since its bonds change only over high barriers.", "The groups are judged by their atoms' distances, and leave out bonds to metals.", "A label such as C1 counts that element's sites, in the structure's order.", "The formation energy is relative to graphite, H₂ molecules and N₂ molecules.", "Our list of phases has no other structure of this formula, so none was compared.", "In a crystal of molecules, the gap in r²SCAN+rVV10 was typically 35 to 45% narrower than by G₀W₀ in our tests."], "values": {"formation_energy_eV_per_atom": 0.296, "energy_above_hull_meV_per_atom": 451, "cohesive_energy_eV_per_atom": 4.61, "band_gap_eV": 2.84, "gap_is_direct": false, "least_direct_gap_eV": 2.99, "density_g_per_cm3": 1.73, "volume_Å3_per_atom": 9.82, "magnetic_order": "none", "covalent_groups_of_non_metals_per_formula_unit": {"C4H4N8": 1}, "dimensions_of_bonding": 0, "is_polar": false, "nearest_neighbours_Å": {"C–H": 1.08, "N–N": 1.25, "C–N": 1.3}, "neighbours": {"C1 and C2": "1 H at 1.08 Å and 2 N at 1.30 to 1.37 Å (N–C–N 109 to 110°)", "H1 and H2": "1 C at 1.08 Å", "N1": "1 N at 1.36 Å and 2 C at 1.37 Å", "N2": "2 N at 1.25 and 1.36 Å (111° apart)", "N3 and N4": "1 C at 1.30 Å and 1 N at 1.40 Å (C–N–N 107 to 108°)"}, "lowest_mixture_of_other_formulas": [{"formula": "C3H6N6", "space_group": "P2_1/c", "share_of_atoms": 0.625, "formation_energy_eV_per_atom": -0.23}, {"formula": "N2", "space_group": "P4_2/mnm", "share_of_atoms": 0.25, "formation_energy_eV_per_atom": -0.047, "structure_is_from": "the Materials Project"}, {"formula": "C", "share_of_atoms": 0.125}], "energy_above_that_mixture_meV_per_atom": 451}, "measured": ["Measured at an unlisted temperature: a = 5.032 Å, b = 6.498 Å, c = 11.340 Å and β = 114.77° (Qi et al., Journal of Materials Chemistry, 2011; COD 7205564). The relaxed volume is 6.6% smaller. In the measured cell, the relaxed fractional coordinates put every atom but H within 0.05 Å of its measured place, and every H within 0.20 Å. A measured place of H is often rough, above all where it was found with X-rays, which hardly see H and put it too near the atom that it is bonded to.", "Measured: volume 10.39 Å³/atom (93 K, diffraction)."], "structure": {"cell": {"a": 4.894, "b": 6.447, "c": 10.865, "beta": 113.52}, "sites": [["C", "4e", 0.1986, 0.1655, 0.4439], ["C", "4e", 0.2733, 0.6717, 0.1917], ["H", "4e", 0.4121, 0.2089, 0.5201], ["H", "4e", 0.4999, 0.7275, 0.2387], ["N", "4e", 0.0571, 0.7189, 0.5924], ["N", "4e", 0.1129, 0.5336, 0.547], ["N", "4e", 0.1402, -0.0033, 0.3724], ["N", "4e", 0.1612, 0.5001, 0.2142]], "relaxed_in": "r²SCAN+rVV10", "before_relaxation": {"source": "a measured one from the Crystallography Open Database", "space_group": "P2_1/c", "cell": {"a": 5.032, "b": 6.498, "c": 11.34, "beta": 114.77}, "sites": [["C", "4e", 0.1978, 0.1704, 0.4433], ["C", "4e", 0.2675, 0.6748, 0.1897], ["H", "4e", 0.3799, 0.2069, 0.5072], ["H", "4e", 0.4617, 0.7158, 0.2334], ["N", "4e", 0.0549, 0.7171, 0.5918], ["N", "4e", 0.1123, 0.5325, 0.5461], ["N", "4e", 0.1414, 0.0041, 0.3725], ["N", "4e", 0.1576, 0.5067, 0.2124]]}}, "notes_on_the_results": {"notes": ["DFT reaches this structure both by itself and after a learned potential has taken the relaxation's first steps. No distortion of lower symmetry was looked for, except any that an order of spins or orbitals brings, so the crystal may be unstable against one.", "Its volume ends 7% smaller than in the measured structure from which it began. The calculation leaves out thermal and zero-point expansion.", "The strongest bonds, judged by their lengths, form separate C₄H₄N₈ groups, and the shortest contact between those is H–N at 2.33 Å. Between atoms other than H it is N–N at 3.06 Å.", "The relaxed crystal is itself among the listed phases, and the Materials Project or the COD lists a sample in its space group.", "No moments survive from a start with parallel spins.", "The band gap is indirect, from a point near k = (0.5, 0.43, 0) to a point near k = (0, 0.33, 0). The least direct gap lies at a point near k = (0.5, 0.43, 0). Here k is in the reciprocal axes of the conventional cell."]}, "run_times": {"relaxation_and_ground_state": ["The learned potential PET-MAD, first guess at the structure, which DFT may not use (32 atoms): 16 s on 4 vCPUs (AMD EPYC).", "r²SCAN+rVV10 single point, 2 runs (32 atoms, 30 k-points, spin-polarised): 7 to 9 s each on 16 vCPUs (AMD EPYC).", "r²SCAN+rVV10 relaxation, 4 runs (32 atoms): from 7 s (16 k-points, 9 steps) to 14 s (30 k-points, 14 steps) on 16 vCPUs, summing to 42 s.", "r²SCAN+rVV10 single point with band energies, 3 runs (32 atoms, 30 k-points): from 6 s (bands at 24 k-points) to 10 s (bands at 94 k-points) on 16 vCPUs (AMD EPYC), summing to 24 s.", "Together these used 23 vCPU-minutes."]}}